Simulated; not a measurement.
{"formula": "Sr4CaO5", "space_group": "I4/m", "property": "point defect", "of": {"defect": "interstitial O"}, "method": {"name": "r²SCAN supercell at one k-point, searched from several starting structures in PBEsol, relaxed in VASP, given its energies by single points in our DFT code, corrected for its size, and set against HSE06's band edges", "program": "VASP 6.6.1 for the supercells' structures, with our DFT code for their energies, our DFT code for the band edges and the permittivity, and pydefect 0.10.1 for the correction", "known_error": "This sort of defect wasn't checked systematically, but donors' levels deeper than 0.1 eV were 0.4 eV from measured ones on average, and anion vacancies' 0.6 eV; formation energies were 0.5 eV off for Schottky and Frenkel pairs, nearly all in halides, and a like calculation of neutral oxygen vacancies was 0.8 eV off. All those tests but the oxygen vacancies' had VASP's energies for the supercells, and not our DFT code's. The cells weren't relaxed again in our DFT code, which would usually change the energies only slightly."}, "notes": ["Charges from +2 to −2 were calculated, in a supercell of 50 atoms whose images lie 9.5 Å apart. There, at one mean-value k-point, away from Γ, VASP relaxed 16 defect structures with PBEsol, and then, with r²SCAN, the best at each charge that the defect held. A relaxation stops, often at its first step in the second functional, once it is predicted to gain under 4 meV more in the first or 8 meV in the second, and that gain is counted. One that runs out of steps may have up to 50 meV left. The size correction (after Kumagai and Oba) uses a static permittivity of 18 to 23 by axis.", "The remaining notes are on the crystal's structure and ground state.", "The gap in r²SCAN is typically 20 to 30% too narrow, by our tests."], "values": {"host_band_gap_eV": 4.89, "stable_charges": [0, -2], "transition_levels": [{"charges": "0/-2", "above_valence_band_eV": 3.13, "below_conduction_band_eV": 1.75}], "formation_energy_with_fermi_level_at_valence_band_top_eV": {"+2": 1.61, "+1": 1.33, "0": 1.24, "-1": 4.96, "-2": 7.51}, "formation_energy_with_fermi_level_in_mid_gap_eV": 1.24, "growth_for_these_energies": {"favours_the_defect": "most", "chemical_potentials_from_elements_at_0_K_eV": {"O": -1.1}, "in_equilibrium_with": ["the phases into which the crystal would decompose, in its place", "O₂ gas at 1000 K and 1 bar"]}, "opposite_growth": {"chemical_potentials_from_elements_at_0_K_eV": {"O": -5.95}, "in_equilibrium_with": ["the phases into which the crystal would decompose, in its place", "elemental Sr", "solid SrO from the Materials Project"], "adds_to_formation_energy_eV": 4.85}}, "structure": {"cell": {"a": 8.044, "c": 5.101}, "sites": [["Sr", "8h", 0.2021, 0.3995, 0], ["Ca", "2a", 0, 0, 0], ["O", "2b", 0, 0, 0.5], ["O", "8h", 0.0952, 0.7102, 0]], "relaxed_in": "r²SCAN", "starting_structure": "a calculated one from the Alexandria database"}, "ground_state": {"method": "r²SCAN", "program": "our DFT code", "energy_above_hull_meV_per_atom": 20, "magnetic_order": "none"}, "notes_on_the_results": {"notes": ["Aligned by the mean electrostatic potential, HSE06's valence-band top lies 0.74 eV below r²SCAN's, and its conduction-band bottom 0.32 eV above r²SCAN's, whose gap is 3.83 eV with the supercell's settings. Unless it is said below, a deep level stays put while those edges move, so its depth changes by that edge's shift.", "The formation energies and levels are from single points in our DFT code with r²SCAN, at the same k-point, on the structures that VASP relaxed: the perfect cell's and the defect's at charges of +2, +1, 0, −1 and −2. The elements' energies are our DFT code's too, as the chemical potentials are. The structures, the spins and the orbitals that decide which states count are VASP's. So are r²SCAN's own gap and band edges above.", "The level (0/−2) takes more than one electron at once (negative U), and there the charge −1 lies 0.59 eV higher. No positive state was found to be stable in the gap (though the crossing (+1/0) lies only 0.09 eV inside the valence band).", "At a charge of −2, it has 4 Sr at 2.21 Å and 4 O at 2.68 Å. At a charge of 0, it has 1 O at 1.45 Å, and one O atom has moved 0.7 Å away from it.", "These energies put the crystal 20 meV per atom above its competing phases of other formulas, which is within the functional's error, so it is taken as level with them, which narrows the chemical potentials' range or fixes them. From its element at 0 K, whatever else that would form, it costs 1.10 eV less.", "O₂ is taken as no richer than at 1000 K and 1 bar, and all else is at 0 K. With the Fermi level less than 1.13 eV below the conduction-band bottom its energy is below zero, so it would form until it had pushed the Fermi level back.", "At a charge of +2 and +1, where it isn't stable, the last carriers may be the band's own, which only so small a cell holds near the defect. Only its likeliest places were calculated, so a lower one may have been missed. Only the nearest neighbours are listed, so longer bonds may be left out. HSE06 often makes so wide a gap too narrow, by a few tenths of an eV or, in the widest, by over 2 eV, so levels may lie further from one edge or both than is given, and one just inside the true gap may be missed. The edges' error also passes into the formation energies of charged states, and of those with a shallow or localised carrier."]}, "run_times": {"this_property": ["Our DFT code, r²SCAN single point, 7 runs: from 6 s (10 atoms, 48 k-points) to 32 s (51 atoms, 1 k-point, spin-polarised, charged cell) on 4 vCPUs, summing to 2.4 min.", "Our DFT code, HSE06 single point with band energies (10 atoms, 45 k-points, bands at 2 k-points): 27 s on 16 vCPUs (AMD EPYC).", "Our DFT code, r²SCAN single point with band energies (10 atoms, 6×6×6 k-mesh, bands at 4 k-points): 10 s on 4 vCPUs (AMD EPYC).", "Our DFT code, r²SCAN DFPT Γ-point phonons, permittivity and Born charges with their ground state (10 atoms, 48 k-points, further k-points of its own for the field's response): 15 s on 16 vCPUs (AMD EPYC).", "pydefect, finite-size charge corrections, 15 runs: 2 to 4 s each on 4 vCPUs (AMD EPYC), summing to 45 s.", "Its runs, timed or not, include those on the perfect crystal, and any on an element, but not those behind its hull of competing phases."]}}